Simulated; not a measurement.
{"formula": "Ga8As7P", "space_group": "F-43m", "property": "point defect", "of": {"defect": "O on P's site"}, "method": {"name": "HSE06 supercell at one k-point, with the atoms held where r²SCAN left them after a search in PBEsol, and corrected for its size", "program": "VASP 6.6.1, with our DFT code for the band gap and the permittivities, and pydefect 0.10.1 for the correction", "known_error": "Twenty donors' levels were 0.13 eV from measured ones on average, but the eight deeper than 0.1 eV were 0.3 off and the worst 1.2."}, "notes": ["Charges from +1 to −1 were calculated, in a supercell of 64 atoms whose images lie 11.3 Å apart. There, at one mean-value k-point, away from Γ, VASP relaxed seven defect structures with PBEsol, and then, with r²SCAN, the best at each charge that the defect held. A relaxation stops, often at its first step in the second functional, once it is predicted to gain under 4 meV more in the first or 8 meV in the second, and that gain is counted. One that runs out of steps may have up to 50 meV left. The size correction (after Kumagai and Oba) uses a static permittivity of 13.2.", "Only the nearest neighbours are listed, so longer bonds may be left out.", "The remaining notes are on the crystal's structure and ground state.", "The gap in r²SCAN is typically 20 to 30% too narrow, by our tests."], "values": {"host_band_gap_eV": 1.49, "stable_charges": [1, 0, -1], "transition_levels": [{"charges": "+1/0", "above_valence_band_eV": 0.86, "below_conduction_band_eV": 0.63}, {"charges": "0/-1", "above_valence_band_eV": 1.16, "below_conduction_band_eV": 0.34}]}, "structure": {"cell": {"a": 11.278}, "sites": [["Ga", "16e", 0.1251, 0.1251, 0.1251], ["Ga", "16e", 0.6227, 0.6227, 0.6227], ["As", "4a", 0, 0, 0], ["As", "24g", -0.0001, 0.25, 0.25], ["P", "4b", 0.5, 0.5, 0.5]], "relaxed_in": "r²SCAN", "starting_structure": "an ordered model of a disordered alloy, made by putting other elements into a structure from the Materials Project or the Crystallography Open Database and relaxing it with the learned potential PET-OMat"}, "ground_state": {"method": "r²SCAN", "program": "our DFT code", "energy_above_hull_meV_per_atom": 3, "magnetic_order": "none"}, "notes_on_the_results": {"notes": ["VASP then ran HSE06 on three of the defect's structures and on the perfect cell, with the atoms held. Those are the states that were stable in r²SCAN or might become so, and the hybrid hasn't tested any other charge. The valence-band top is the perfect cell's highest level, moved by r²SCAN's step from its k-point to the true top, and the gap of 1.5 eV is HSE06's by our DFT code.", "As the Fermi level rises through the gap, the defect's charge goes from +1 to 0, then −1. (+1/0) lies 0.86 eV above the valence-band top and 0.63 eV below the conduction-band bottom. (0/−1) lies 1.16 eV above the valence-band top and 0.34 eV below the conduction-band bottom.", "Counting from the valence-band top, the study from r²SCAN's energies, in the same gap, has (+1/0) at 0.73 eV; (0/−1) at 1.01 eV.", "At a charge of +1, it has 4 Ga at 2.18 to 2.23 Å, where P had 4 Ga at 2.40 Å. At a charge of 0, with one unpaired electron and 37% of the atoms' spin on three Ga, it has 4 Ga at 2.14 to 2.19 Å, where P had 4 Ga at 2.40 Å. At a charge of −1, it has 4 Ga at 2.09 to 2.16 Å, where P had 4 Ga at 2.40 Å."]}, "run_times": {"this_property": ["Our DFT code, r²SCAN single point (16 atoms, 3×3×3 k-mesh): 8 s on 4 vCPUs (AMD EPYC).", "Our DFT code, HSE06 single point (16 atoms, 4×4×4 k-mesh): 50 s on 16 vCPUs (AMD EPYC).", "Our DFT code, r²SCAN single point with band energies (16 atoms, 4×4×4 k-mesh, bands at 4 k-points): 12 s on 4 vCPUs (AMD EPYC).", "Our DFT code, r²SCAN DFPT Γ-point phonons, permittivity and Born charges with their ground state (16 atoms, 4×4×4 k-mesh, 7×7×7 k-mesh for the density and further k-points of its own for the field's response): 97 s on 16 vCPUs (AMD EPYC).", "pydefect, finite-size charge corrections, 9 runs: 2 to 3 s each on 4 vCPUs, summing to 20 s.", "Its runs, timed or not, include those on the perfect crystal, and the semilocal search for the defect's structures."]}}